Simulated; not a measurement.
{"formula": "La2PtZn3Al4", "space_group": "P-4m2", "property": "electric field gradients and quadrupole couplings", "method": {"name": "r²SCAN", "program": "dft", "known_error": "These runs use's own PAW data, which differ from the ground state's."}, "notes": ["The gradients are for atoms at rest. Vzz is the tensor's principal value of largest size. A coupling is the size of eQVzz/h, for the isotope's tabulated quadrupole moment Q (Stone, IAEA, INDC(NDS)-0833, 2021). A site's number counts its element's sites in the structure's order.", "Spin–orbit coupling is left out, which can move the gradients at and beside Pt. In our tests it moved some heavy elements' by next to nothing, and Bi's in Bi₂Se₃ by over half.", "We haven't compared a gradient at Pt with measurement, so the known error doesn't cover it."], "caution": "Some of these results are doubtful; see the notes after them.", "structure": {"cell": {"a": 4.312, "c": 10.65}, "sites": [["La", "2g", 0, 0.5, 0.2459], ["Pt", "1a", 0, 0, 0], ["Zn", "1b", 0.5, 0.5, 0], ["Zn", "2g", 0, 0.5, 0.6373], ["Al", "1c", 0.5, 0.5, 0.5], ["Al", "1d", 0, 0, 0.5], ["Al", "2g", 0, 0.5, 0.877]], "relaxed_in": "r²SCAN", "starting_structure": "a calculated one from the Alexandria database"}, "values": {"sites": {"La": {"Vzz_1e21_V_per_m2": 3.89, "asymmetry": 0.84, "isotope": "139La", "quadrupole_coupling_size_MHz": 19.4, "highest_NQR_line_MHz": 3.84}, "Pt": {"Vzz_1e21_V_per_m2": -13.2, "asymmetry": 0.0, "Vzz_axis": "along c"}, "Zn1": {"Vzz_1e21_V_per_m2": -2.92, "asymmetry": 0.0, "isotope": "67Zn", "quadrupole_coupling_size_MHz": 8.61, "highest_NQR_line_MHz": 2.58}, "Zn2": {"Vzz_1e21_V_per_m2": 0.6, "asymmetry": 0.54, "isotope": "67Zn", "quadrupole_coupling_size_MHz": 1.78, "highest_NQR_line_MHz": 0.508}, "Al1": {"Vzz_1e21_V_per_m2": -1.9, "asymmetry": 0.0, "isotope": "27Al", "quadrupole_coupling_size_MHz": 6.74, "highest_NQR_line_MHz": 2.02}, "Al2": {"Vzz_1e21_V_per_m2": -1.75, "asymmetry": 0.0, "isotope": "27Al", "quadrupole_coupling_size_MHz": 6.2, "highest_NQR_line_MHz": 1.86}, "Al3": {"Vzz_1e21_V_per_m2": -1.28, "asymmetry": 0.1, "isotope": "27Al", "quadrupole_coupling_size_MHz": 4.55, "highest_NQR_line_MHz": 1.36}}}, "ground_state": {"method": "r²SCAN", "program": "dft", "energy_above_hull_meV_per_atom": 48, "magnetic_order": "none"}, "notes_on_the_results": {"notes": ["By Löwdin's projections in the DFT code, Pt's d orbitals hold 9.08 electrons, and dxy + dx²−y² − (dxz + dyz)/2 − dz² is +0.02, with z along the axis of Vzz. These counts move charge from anions to cations, so they compare only between sites with like neighbours, and to about 0.03 electron. A positive imbalance makes Vzz more positive, but uneven p orbitals, which aren't counted, often outweigh it.", "The gradient at Pt is what is left of large parts that cancel.", "At La, Zn1, Zn2, Al1, Al2 and Al3, a coarser mesh of k-points may change the gradient by up to a quarter, or by 0.04 × 10²¹ V/m² where it is small.", "Where the asymmetry is near 1, Vzz's sign and axis say little."]}, "run_times": {"this_property": ["r²SCAN single point with electric field gradients (10 atoms, 1,960 k-points): 68 s on 4 vCPUs (Intel Xeon).", "r²SCAN single point with electric field gradients on a coarser k-mesh as a check (10 atoms, 968 k-points): 2.9 min on 4 vCPUs (Intel Xeon).", "r²SCAN single point (10 atoms, 432 k-points): 25 s on 4 vCPUs (AMD EPYC).", "Together these used 18 vCPU-minutes."]}}